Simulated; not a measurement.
{"formula": "La2MgIn2", "space_group": "P4/mbm", "property": "electric field gradients and quadrupole couplings", "method": {"name": "r²SCAN", "program": "dft", "known_error": "These runs use the DFT code's usual PAW data, as the ground state did."}, "notes": ["The gradients are for atoms at rest. Vzz is the tensor's principal value of largest size. A coupling is the size of eQVzz/h, for the isotope's tabulated quadrupole moment Q (Stone, IAEA, INDC(NDS)-0833, 2021).", "Spin–orbit coupling is left out, which can move the gradients at and beside In. In our tests it moved some heavy elements' by next to nothing, and Bi's in Bi₂Se₃ by over half.", "The gradients are those of the magnetic state, whose order, uneven filling of the orbitals or slight distortion can give a site a gradient or an asymmetry that the structure's symmetry forbids. Where it makes a site's atoms differ, the largest is given. An NQR line leaves out the hyperfine field of that order, which would split it."], "caution": "Some of these results are doubtful; see the notes after them.", "structure": {"cell": {"a": 7.907, "c": 4.941}, "sites": [["La", "4g", 0.165, 0.665, 0], ["Mg", "2b", 0, 0, 0.5], ["In", "4h", 0.3649, 0.8649, 0.5]], "relaxed_in": "r²SCAN", "starting_structure": "a calculated one from the Alexandria database"}, "values": {"sites": {"La": {"Vzz_1e21_V_per_m2": 7.41, "asymmetry": 0.35, "isotope": "139La", "quadrupole_coupling_size_MHz": 36.9, "highest_NQR_line_MHz": 7.81}, "Mg": {"Vzz_1e21_V_per_m2": 1.28, "asymmetry": 0.0, "isotope": "25Mg", "quadrupole_coupling_size_MHz": 6.17, "highest_NQR_line_MHz": 1.85}, "In": {"Vzz_1e21_V_per_m2": -13.9, "asymmetry": 0.31, "Vzz_axis": "along c", "isotope": "115In", "quadrupole_coupling_size_MHz": 259, "highest_NQR_line_MHz": 42.9}}}, "ground_state": {"method": "r²SCAN", "program": "dft", "energy_above_hull_meV_per_atom": 61, "magnetic_order": "ferromagnetic"}, "notes_on_the_results": {"notes": ["By Löwdin's projections in the DFT code, In's p orbital along the axis of Vzz holds 0.95 electrons, and the two across it 0.83 each on average. These counts move charge from anions to cations, so they compare only between sites with like neighbours, and to about 0.03 electron. In our tests an imbalance of under 0.2 electron followed the gradient poorly.", "At La and Mg, a coarser mesh of k-points may change the gradient by up to a quarter, or by 0.04 × 10²¹ V/m² where it is small.", "The remaining notes are on the crystal's structure and ground state.", "DFT often gives a metal weak moments that the real one lacks, so this one's may not be real."]}, "run_times": {"this_property": ["r²SCAN single point with electric field gradients (10 atoms, 1,280 k-points, spin-polarised): 83 s on 16 vCPUs (Intel Xeon).", "r²SCAN single point with electric field gradients on a coarser k-mesh as a check (10 atoms, 576 k-points, spin-polarised): 4.0 min on 4 vCPUs (Intel Xeon).", "r²SCAN single point, 2 runs (10 atoms, 300 k-points, spin-polarised): 50 to 78 s each on 16 vCPUs (Intel Xeon).", "Together these used 72 vCPU-minutes."]}}